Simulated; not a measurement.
{"formula": "TmCo2B2C", "space_group": "I4/mmm", "property": "Bader charges", "method": {"name": "r²SCAN, with Bader's analysis of the density", "program": "our DFT code", "known_error": "In our tests on ten compounds of lanthanides with 4f in the core, our DFT code's charge on the lanthanide was 0.03 to 0.08 e higher than VASP's, and no other element's differed by more."}, "notes": ["A Bader charge is not an oxidation state: in a salt it's usually smaller, and in an alloy it also counts how the atoms share the space.", "Our own script averages the atoms' charges, and gives any maximum of the density on a bond between two like atoms of a non-metal or metalloid to those atoms.", "Electrons between the atoms, as in an electride, count as an atom's unless the density has a maximum there.", "The remaining notes are on the crystal's structure and ground state.", "Tm is calculated as trivalent, with its 4f electrons held in the core, so their moment and levels are left out. Its PAW file is pslibrary's, regenerated with an added f projector that was set by agreement with VASP.", "r²SCAN puts the magnetic metals Cr, Fe and Co too low in energy beside many of their compounds, so one that has been made can seem unstable, most of all where that element is among its competing phases.", "r²SCAN can give a metal moments that are too large, or that the real one lacks, and can choose the wrong order."], "values": {"mean_charges_e": {"Tm": 1.83, "Co": -0.04, "B": 0.37, "C": -2.5}, "mean_basin_volumes_Å3": {"Tm": 12.9, "Co": 11.6, "B": 6.7, "C": 13.5}}, "structure": {"cell": {"a": 3.442, "c": 10.607}, "sites": [["Tm", "2a", 0, 0, 0], ["Co", "4d", 0, 0.5, 0.25], ["B", "4e", 0, 0, 0.3588], ["C", "2b", 0, 0, 0.5]], "relaxed_in": "r²SCAN", "starting_structure": "a calculated one from the Materials Project"}, "ground_state": {"method": "r²SCAN", "program": "our DFT code", "energy_above_hull_meV_per_atom": 22, "magnetic_order_without_4f_moments": "antiferromagnetic"}, "run_times": {"this_property": ["Our DFT code, r²SCAN single point with Bader charges (12 atoms, 726 k-points, spin-polarised): 39 s on 16 vCPUs (AMD EPYC)."]}}